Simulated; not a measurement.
{"formula": "Co2Ni3Pt", "space_group": "R-3m", "property": "relaxed structure and formation energy", "method": {"name": "r²SCAN", "program": "dft", "known_error": "On magnetic metals in our tests, it missed measured formation enthalpies by 0.08 eV per atom and volumes by 2% on average. Its competing phases and elements may have used any of our builds. Put on one zero, their energies agreed within 0.13 meV per atom in nine of ten, but about one magnetic run in fifty ended in another state."}, "notes": ["A learned potential took the relaxation's first steps, and DFT finished it. No distortion of lower symmetry was looked for, except any that an order of spins or orbitals brings, so the crystal may be unstable against one.", "The values with spin–orbit coupling rest on a further run, with no atom moved and the spins started along c. All the others leave it out.", "The hull is built from a list of measured and predicted phases of these elements, in the same method. Most of those were relaxed by a learned potential and then loosely by DFT, which in a few left the potential's cell as it was.", "In our tests the cohesive energies of 22 transition metals missed by 0.4 eV per atom on average, and a compound carries its elements' errors in proportion.", "The states at the Fermi level are averaged over about 0.1 eV.", "A label such as Co1 counts that element's sites, in the structure's order.", "The formation energy is relative to ferromagnetic fcc Co (lower in r²SCAN than its usual form), ferromagnetic fcc Ni and fcc Pt.", "Our list of phases has no other structure of this formula, so none was compared.", "r²SCAN puts the magnetic metals Cr, Fe and Co too low in energy beside many of their compounds, so one that has been made can seem unstable, most of all where that element is among its competing phases. In our tests, the formation energies of CoSb, Co₂P, Zr₂Co, HfCo₂, FeGe, FeSi and Cr₃Si lay about 0.1 to 0.2 eV per atom above measured ones, but those of Pt's alloys with Cr or Fe (CrPt₃, FePt, FePt₃ and Fe₃Pt) lay about as far below.", "r²SCAN can give a metal moments that are too large, or that the real one lacks, and can choose the wrong order."], "structure": {"cell": {"a": 5.056, "c": 18.763}, "sites": [["Co", "3a", 0, 0, 0], ["Co", "9e", 0.5, 0, 0], ["Ni", "18h", 0.1647, 0.8353, 0.5585], ["Pt", "6c", 0, 0, 0.2215]], "relaxed_in": "r²SCAN", "before_relaxation": {"source": "a calculated one from the Alexandria database", "space_group": "R-3m", "cell": {"a": 5.115, "c": 18.826}, "sites": [["Co", "3a", 0, 0, 0], ["Co", "9e", 0.5, 0, 0], ["Ni", "18h", 0.1646, 0.8354, 0.5587], ["Pt", "6c", 0, 0, 0.2219]]}}, "values": {"formation_energy_eV_per_atom": -0.044, "energy_above_hull_meV_per_atom": 35, "cohesive_energy_eV_per_atom": 4.89, "band_gap_eV": 0.0, "states_at_fermi_level_per_eV_per_atom": 0.98, "unenhanced_sommerfeld_coefficient_mJ_per_K2_per_mol_of_atoms": 2.32, "density_g_per_cm3": 11.73, "volume_Å3_per_atom": 11.54, "magnetic_order": "ferromagnetic", "kind_of_order_is_decided_in_this_method": true, "net_moment_μB_per_formula_unit": 6.53, "formation_energy_with_spin_orbit_eV_per_atom": -0.043, "band_gap_with_spin_orbit_eV": 0.0, "states_at_fermi_level_with_spin_orbit_per_eV_per_atom": 1.01, "dimensions_of_bonding": 3, "is_polar": false, "nearest_neighbours_Å": {"Co–Ni": 2.49, "Ni–Pt": 2.53}, "neighbours": {"Co1": "6 Ni at 2.51 Å and 6 Co at 2.53 Å [cuboctahedron]", "Co2": "4 Ni at 2.49 Å, 6 Co at 2.53 Å and 2 Pt at 2.56 Å [cuboctahedron]", "Ni": "3 Co (2 at 2.49 and 1 at 2.51 Å), 6 Ni (2 at 2.50, 2 at 2.56 and 2 at 2.63 Å) and 3 Pt (2 at 2.53 and 1 at 2.59 Å) [anticuboctahedron]", "Pt": "9 Ni (6 at 2.53 and 3 at 2.59 Å) and 3 Co at 2.56 Å [anticuboctahedron]"}, "shortest_distances_of_other_pairs_Å": {"Pt–Pt": 3.57}, "lowest_mixture_of_other_formulas": [{"formula": "Co2NiPt", "space_group": "Cmcm", "share_of_atoms": 0.593, "formation_energy_eV_per_atom": -0.117, "structure_is_from": "our own calculations"}, {"formula": "CoNi8", "space_group": "I4/mmm", "share_of_atoms": 0.333, "formation_energy_eV_per_atom": -0.007, "structure_is_from": "Alexandria"}, {"formula": "Ni3Pt", "space_group": "Pm-3m", "share_of_atoms": 0.074, "formation_energy_eV_per_atom": -0.09, "structure_is_from": "the Materials Project"}], "energy_above_that_mixture_meV_per_atom": 35}, "run_times": {"relaxation_and_ground_state": ["The learned potential PET-OMat, first guess at the structure, which DFT may not use (12 atoms): 6 s on 4 vCPUs (AMD EPYC).", "r²SCAN single point, 9 runs (12 atoms): from 13 s (245 k-points, light settings) to 32 s (245 k-points, spin-polarised, light settings) on 4 vCPUs (Intel Xeon), summing to 3.5 min.", "r²SCAN single point, 13 runs (spin-polarised): from 8 s (24 atoms, 121 k-points, light settings) to 2.2 min (48 atoms, 200 k-points) on 16 vCPUs (Intel Xeon), summing to 7.6 min.", "r²SCAN relaxation, 5 runs (spin-polarised): from 29 s (12 atoms, 320 k-points, 5 steps) to 2.0 min (48 atoms, 100 k-points, 5 steps) on 16 vCPUs (Intel Xeon), summing to 4.5 min.", "r²SCAN single point with band energies (12 atoms, 800 k-points, bands at 168 k-points, spin-polarised): 50 s on 16 vCPUs (Intel Xeon).", "r²SCAN single point with density of states (12 atoms, 196 k-points, 1,568-point k-mesh for the density of states, spin-polarised): 30 s on 16 vCPUs (Intel Xeon).", "r²SCAN+SOC single point with density of states (12 atoms, 196 k-points, 1,568-point k-mesh for the density of states): 2.5 min on 16 vCPUs (Intel Xeon).", "Together these used 4.5 vCPU-hours."]}}